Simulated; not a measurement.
{"formula": "Gd3FeO6", "space_group": "Cmc2_1", "property": "orbital make-up of the electronic states", "method": {"name": "r²SCAN+U (U = 2.5 eV on Fe), with Löwdin's projections of the states", "program": "our DFT code", "known_error": "In our tests on eleven compounds of Cr to Ni, VASP's U, which acts on other orbitals than our DFT code's, gave the d states 1 to 9 points more of the valence edge, in one made the lowest empty state another band's, and moved the d states' centre up by up to 0.4 eV and the anion's p down by up to 0.6 in the five where those were compared, while another choice of orbitals often changes a share by 10 to 60% of itself."}, "notes": ["Our DFT code projects the states on free atoms' orbitals, made orthogonal by Löwdin's method, and our own script averages over energy, so counts and shares are approximate.", "A shell's centre is the mean energy of the middle 80% of its filled states, over all its element's atoms, and its marks are the means around their 10% and 90% points. Its count includes its share of the bonds, so a formally empty shell has one too.", "What a shell has below the lowest energy that is counted, as in the 2s bands of N, O and F, is left out, so its count can be short.", "r²SCAN puts Gd's filled 4f states about 3 eV too high, and its empty ones too low.", "Energies are from the valence-band top, and states are counted down to −12 eV. A shell may have gaps between its marks, so its centre is a mean and needn't be a level. Weight in a distant band can pull a mark far out, and the centre too.", "The U lowers the filled states of the shell that it acts on and raises the empty ones, so these figures depend on its size.", "The shares of the highest filled and the lowest empty state are means over any states that are degenerate with them. Those within 0.3 eV can differ, since a flatter band nearby can outweigh that state.", "The rest of the states lies in shells that aren't named, such as most elements' outer s, or in no orbital, as between the atoms. Most metals' empty p shells aren't projected on, so their neighbours' counts and shares take in part of that weight.", "The d shell of Gd is wide enough to take in part of the neighbours' states, so its weight in the filled states can be too high.", "These states are calculated without spin–orbit coupling, which would split Gd 4f.", "The remaining notes are on the crystal's structure and ground state.", "In our tests on oxides, the gap in r²SCAN with a U missed measured ones by 0.5 eV on average, and was about as often too wide as too narrow.", "r²SCAN+U can choose the wrong magnetic order, or give one to a crystal that really has none."], "caution": "The crystal's structure or ground state is in some doubt; see the notes after the results.", "structure": {"cell": {"a": 8.974, "b": 11.26, "c": 5.505}, "sites": [["Gd", "4a", 0, 0.1031, 0], ["Gd", "8b", 0.1927, 0.3943, 0.0451], ["Fe", "4a", 0, 0.3081, 0.5762], ["O", "4a", 0, 0.284, 0.2372], ["O", "4a", 0, 0.4605, 0.7251], ["O", "8b", 0.1571, 0.2372, 0.7536], ["O", "8b", 0.1603, 0.0152, 0.2734]], "relaxed_in": "r²SCAN+U (U = 2.5 eV on Fe)", "starting_structure": "a calculated one from the Materials Project"}, "values": {"filled_shells": {"Gd 5d": {"electrons_per_atom": 1.2, "centre_eV": -2.42, "lower_mark_eV": -3.7, "upper_mark_eV": -1.0}, "Gd 4f": {"electrons_per_atom": 7.1, "centre_eV": -2.15, "lower_mark_eV": -2.6, "upper_mark_eV": -1.4}, "Fe 3d": {"electrons_per_atom": 5.7, "centre_eV": -4.87, "lower_mark_eV": -5.9, "upper_mark_eV": -1.0}, "O 2p": {"electrons_per_atom": 4.9, "centre_eV": -1.89, "lower_mark_eV": -3.5, "upper_mark_eV": -0.4}}, "shares_within_0.3_eV_of_the_valence_band_top_percent": {"O 2p": 79, "Fe 3d": 9, "Gd 4f": 6, "Gd 5d": 3, "the rest": 3}, "shares_within_0.3_eV_of_the_conduction_band_bottom_percent": {"Fe 3d": 76, "O 2p": 12, "Gd 5d": 8, "Gd 4f": 1, "the rest": 3}, "shares_of_the_highest_filled_state_percent": {"O 2p": 83, "Gd 4f": 11, "Gd 5d": 3, "Fe 3d": 1, "the rest": 2}, "shares_of_the_lowest_empty_state_percent": {"Fe 3d": 67, "Gd 5d": 14, "O 2p": 13, "Gd 4f": 1, "the rest": 5}, "other_spins_edge_below_the_valence_band_top_eV": 0.0, "other_spins_edge_above_the_conduction_band_bottom_eV": 1.1, "top_and_bottom_have_opposite_spins": false}, "ground_state": {"method": "r²SCAN+U", "program": "our DFT code", "energy_above_hull_meV_per_atom": 9, "magnetic_order": "ferrimagnetic", "kind_of_order_is_decided_in_this_method": false}, "notes_on_the_results": {"notes": ["The remaining notes are on the crystal's structure and ground state.", "The magnetic order is undecided, since the lowest states are too close to rank with confidence.", "The gap depends on the order: in r²SCAN+U and on the same k-points, another state, with opposed spins and no net moment, has a gap that is 0.09 eV wider."]}, "run_times": {"this_property": ["Our DFT code, r²SCAN+U single point with density of states (20 atoms, 80 k-points, 640-point k-mesh for the density of states, spin-polarised): 3.2 min on 16 vCPUs (AMD EPYC)."]}}